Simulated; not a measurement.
{"formula": "NaLa6OsI12", "space_group": "R-3", "property": "magnetic ground state among collinear orders", "method": {"name": "r²SCAN+rVV10", "program": "dft", "known_error": "On insulators without a U in our tests, it told rightly whether a magnet has a net moment or is an antiferromagnet in 124 of 135, missed measured ordered moments by 0.4 μB on average, and gave an order to 9 of 22 that really have none. Its competing phases and elements may have used one too. Put on one zero, their energies agreed within 0.13 meV per atom in nine of ten, but about one magnetic run in fifty ended in another state."}, "notes": ["The moments are spins alone, and a site's is that within a sphere whose radius is about 0.4 of its atom's shortest bond.", "The values with spin–orbit coupling rest on a further run, with no atom moved and the spins started along c. All the others leave it out.", "With spin–orbit coupling a gap in r²SCAN+rVV10 is usually too narrow, so it needn't be nearer the real one than the gap without."], "caution": "Some of these results are doubtful; see the notes after them.", "structure": {"cell": {"a": 16.133, "c": 11}, "sites": [["Na", "3a", 0, 0, 0], ["La", "18f", 0.0455, 0.1621, 0.3481], ["Os", "3b", 0, 0, 0.5], ["I", "18f", 0.0196, 0.5883, 0.1653], ["I", "18f", 0.0515, 0.1829, 0.8368]], "relaxed_in": "r²SCAN+rVV10", "starting_structure": "a measured one from the Crystallography Open Database"}, "values": {"magnetic_order": "antiferromagnetic", "kind_of_order_is_decided_in_this_method": true, "net_moment_μB_per_formula_unit": 0.0, "site_moments_μB": {"La": [0.14, -0.14], "Os": [0.16, -0.16]}, "with_spin_orbit": {"sizes_of_spin_moments_μB": {"Os": 0.14}}, "without_it_on_the_same_k_points": {"sizes_of_spin_moments_μB": {"Os": 0.16}}, "list_of_orders": [{"order": "the ground state's order (spins opposed in all of the La–Os pairs at 2.87 Å, all of the La–La pairs at 4.93 Å and all at 6.64 Å)", "energy_meV_per_magnetic_atom": -2.2}, {"order": "La opposed to Os (spins opposed in all of the La–Os pairs at 2.87 Å, none of the La–La pairs at 4.93 Å and none at 6.64 Å)", "energy_meV_per_magnetic_atom": 0}, {"order": "parallel spins (0.1 μB on Os)", "energy_meV_per_magnetic_atom": 17.9}]}, "ground_state": {"method": "r²SCAN+rVV10", "program": "dft", "energy_above_hull_meV_per_atom": 0}, "notes_on_the_results": {"notes": ["By their coarse meshes of k-points, the list's energies can be several meV off.", "Spins are opposed in all of the La–Os pairs at 2.87 Å and in none of the La–La pairs at 4.05 Å. The pairs that I bridges at over 140° are La–I–La at 6.64 Å (173°), all opposed.", "This is the lowest state found from 17 collinear starts. The list's distances and energies, per La or Os atom, are from rougher runs with fewer k-points, on the structure relaxed from parallel spins. With the full k-points, and relaxed only where that promised a gain, this state lies 2.2 meV per La or Os atom below the state that parallel spins led to. Relaxing this order promised next to no gain, so its structure is the one to which the parallel start relaxed. Some spins of a parallel start turned over by themselves, so there is no relaxed parallel state to compare with. The list leaves out the state without moments, which lies at +70.", "The ground state's band edges weren't searched for again with spin–orbit coupling, so its gap with that may be too wide.", "Where a spin is spread over several atoms, as here, the gap in r²SCAN+rVV10 was typically about half of HSE06's in our tests."]}}